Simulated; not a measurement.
{"formula": "PtPb3Bi", "space_group": "P4_2/mnm", "property": "orbital make-up of the electronic states", "method": {"name": "r²SCAN+rVV10, with Löwdin's projections of the states", "program": "our DFT code", "known_error": "In our tests on 61 crystals, our DFT code and VASP agreed within 0.05 eV on a centre and 1 point on a share nine times in ten, but another choice of orbitals often changes a share by 10 to 60% of itself, and typically moves a centre by 0.1 eV, or by 0.3 for an early metal's d and 0.7 for a metal's p."}, "notes": ["Our DFT code projects the states on free atoms' orbitals, made orthogonal by Löwdin's method, and our own script averages over energy, so counts and shares are approximate.", "A shell's centre is the mean energy of the middle 80% of its filled states, over all its element's atoms, and its marks are the means around their 10% and 90% points. Its count includes its share of the bonds, so a formally empty shell has one too.", "Energies are from the Fermi level, and states are counted down to −12 eV, or −17 for Pb 6s, Pb 6p, Bi 6s and Bi 6p. A shell may have gaps between its marks, so its centre is a mean and needn't be a level. Weight in a distant band can pull a mark far out, and the centre too.", "Densities of states are of both spins, and are converged to about 5%, except beside narrow peaks and in dips. Those at the Fermi level are averaged over about 0.1 eV, so beside a steep edge they take in its tail.", "The rest of the states lies in shells that aren't named, such as most elements' outer s, or in no orbital, as between the atoms. Most metals' empty p shells aren't projected on, so their neighbours' counts and shares take in part of that weight.", "These states are calculated without spin–orbit coupling, which would split Bi 6p, Pb 6p and Pt 5d."], "structure": {"cell": {"a": 11.44, "c": 4.132}, "sites": [["Pt", "4f", 0.0867, 0.0867, 0], ["Pb", "4f", 0.3971, 0.3971, 0], ["Pb", "8i", 0.0034, 0.3302, 0], ["Bi", "4g", 0.2949, 0.7051, 0]], "relaxed_in": "r²SCAN+rVV10", "starting_structure": "a calculated one from the Materials Project"}, "values": {"filled_shells": {"Pt 5d": {"electrons_per_atom": 9.0, "centre_eV": -3.34, "lower_mark_eV": -4.9, "upper_mark_eV": -1.7}, "Pb 6s": {"electrons_per_atom": 1.8, "centre_eV": -8.16, "lower_mark_eV": -10.4, "upper_mark_eV": -2.7}, "Pb 6p": {"electrons_per_atom": 2.2, "centre_eV": -3.02, "lower_mark_eV": null, "upper_mark_eV": -0.6}, "Bi 6s": {"electrons_per_atom": 1.8, "centre_eV": -10.95, "lower_mark_eV": -12.4, "upper_mark_eV": -5.1}, "Bi 6p": {"electrons_per_atom": 3.0, "centre_eV": -3.01, "lower_mark_eV": -7.2, "upper_mark_eV": -0.7}}, "states_at_the_fermi_level_per_eV_per_atom": 0.39, "mean_states_per_eV_per_atom_in_ranges_from_the_fermi_level": {"−1.5 to 0 eV": 0.52, "−0.3 to 0 eV": 0.4, "0 to 0.3 eV": 0.42, "0 to 1.5 eV": 0.44}, "shares_at_the_fermi_level_percent": {"Pb 6p": 55, "Bi 6p": 17, "Pt 5d": 12, "Pb 6s": 8, "Bi 6s": 3, "the rest": 5}, "states_at_the_fermi_level_per_eV_per_atom_of_its_element": {"Pt 5d": 0.22, "Pb 6s": 0.054, "Pb 6p": 0.35, "Bi 6s": 0.051, "Bi 6p": 0.33}}, "ground_state": {"method": "r²SCAN+rVV10", "program": "our DFT code", "energy_above_hull_meV_per_atom": 4, "magnetic_order": "none"}, "notes_on_the_results": {"notes": ["Part of Pb 6p lies far down, among the s bands, which pull its lower mark down to −8.8 eV, so that isn't given as a value.", "Within 1.5 eV of the Fermi level the density of states, per eV and atom and averaged over about 0.1 eV, is highest (0.72) at the lower end of that range. Within 1.5 eV of the Fermi level it is lowest (0.32) at +0.55 eV."]}, "run_times": {"this_property": ["Our DFT code, r²SCAN+rVV10 single point with density of states (20 atoms, 81 k-points, 576-point k-mesh for the density of states): 68 s on 16 vCPUs (AMD EPYC)."]}}